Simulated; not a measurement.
{"formula": "Ba2IClF2", "space_group": "P4mm", "property": "effective masses", "method": {"name": "r²SCAN+rVV10 without spin–orbit coupling or phonons, as the bare bands' conductivity masses, averaged over each edge's carriers at 300 K", "program": "The DFT code and BoltzTraP2 26.3.1", "known_error": "In our tests against HSE06 with spin–orbit coupling, r²SCAN's mean masses were 8% off for the electrons of 12 semiconductors and 13% off for the holes of nine, which were mostly too light."}, "notes": ["A carrier's mass is the harmonic mean over directions.", "The distance to the next band is the least at one k-point, among the states within 0.1 eV of the edge.", "Spin–orbit coupling on its heavy atoms can change the masses markedly.", "Spin–orbit coupling splits a degenerate valence top, and can make the holes' density-of-states mass lighter.", "Values are capped at 50 mₑ. A heavier mass is only rough, and the interpolation's noise can make it far too light.", "The remaining notes are on the crystal's structure and ground state.", "The gap of a halide in r²SCAN+rVV10 is typically 25 to 35% too narrow, by our tests.", "With spin–orbit coupling a gap in r²SCAN+rVV10 is usually too narrow, so it needn't be nearer the real one than the gap without."], "structure": {"cell": {"a": 4.455, "c": 8.033}, "sites": [["Ba", "1a", 0, 0, 0], ["Ba", "1b", 0.5, 0.5, 0.3557], ["I", "1a", 0, 0, 0.5596], ["Cl", "1b", 0.5, 0.5, 0.8852], ["F", "2c", 0.5, 0, 0.188]], "relaxed_in": "r²SCAN+rVV10", "starting_structure": "a calculated one, made by putting other elements into a structure from the Materials Project or the Crystallography Open Database and relaxing it with the learned potential PET-OMat"}, "values": {"electron_mass_mₑ": 0.52, "electron_masses_by_direction_mₑ": {"in the ab plane": 0.41, "along c": 1.1}, "electron_density_of_states_mass_mₑ": 0.56, "effective_density_of_conduction_states_at_300_K_per_cm3": 1.1e+19, "conduction_bottom_at": "Γ", "distance_to_the_next_conduction_band_eV": 0.71, "hole_mass_mₑ": 2.0, "hole_masses_by_direction_mₑ": {"in the ab plane": 1.3, "along c": "over 50"}, "hole_density_of_states_mass_mₑ": 5.1, "effective_density_of_valence_states_at_300_K_per_cm3": 2.9e+20, "valence_top_at": "Γ", "distance_to_the_next_valence_band_eV": 0.0}, "ground_state": {"method": "r²SCAN+rVV10", "program": "dft", "energy_above_hull_meV_per_atom": 25, "magnetic_order": "none"}, "notes_on_the_results": {"notes": ["Holes, whose edge lies at Γ: 1.32 mₑ in the ab plane and 57 along c, with a harmonic mean of 1.95. Their density-of-states mass, with all bands and valleys, is 5.13 mₑ. Two bands meet at the edge, to within 5 meV."]}, "run_times": {"this_property": ["r²SCAN+rVV10 single point with band energies (6 atoms, 75 k-points, bands at 45 k-points): 10 s on 4 vCPUs (Intel Xeon).", "r²SCAN+rVV10 single point with band energies, 4 runs (6 atoms, 75 k-points): from 3 s (bands at 173 k-points) to 8 s (bands at 320 k-points) on 16 vCPUs, summing to 22 s.", "BoltzTraP2, band interpolation and Boltzmann transport (6 atoms, 4 bands, 438 irreducible k-points): 5 s on 4 vCPUs (AMD EPYC).", "Together these used 6.9 vCPU-minutes."]}}